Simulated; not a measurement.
{"formula": "BaMnSnS4", "space_group": "Fdd2", "property": "refractive index and optical absorption", "method": {"name": "r²SCAN+rVV10 by independent particles, moved to HSE06's gap, without excitons, local fields, phonons or spin–orbit coupling", "program": "dft", "known_error": "We have no test on magnets, and in our tests on 54 other crystals with direct gaps over 1.2 eV, it missed the refractive index measured below the gap by 3% on average."}, "notes": ["In a magnet one shift for all transitions is crude, and those within an ion's own shell, which colour many such crystals, are missing.", "The onsets share the error of HSE06's gap. In our tests on eight chalcogenides of divalent manganese, HSE06 missed the measured gap by 0.3 eV on average, and was about 1 eV too narrow in the one oxide.", "The remaining notes are on the crystal's structure and ground state.", "Without a U, the gap in r²SCAN+rVV10 of a compound with moments on an open d shell can be several times too narrow.", "r²SCAN+rVV10 can choose the wrong magnetic order, or give one to a crystal that really has none."], "values": {"refractive_index_at_long_wavelengths": 2.22, "electronic_permittivity": 4.93, "refractive_index_at_589_nm": 2.33, "refractive_index_at_589_nm_by_polarisation": {"along a": 2.32, "along b": 2.24, "along c": 2.42}, "birefringence_at_long_wavelengths": 0.149, "birefringence_at_589_nm": 0.188, "abbe_number": 14, "onset_of_direct_absorption_at_1_per_μm_eV": 3.21, "onset_above_band_gap_eV": 0.04, "onset_of_direct_absorption_at_10_per_μm_eV": 3.39, "direct_absorption_at_589_nm_per_μm": 0, "efficiency_of_an_ideal_solar_cell_0.5_μm_thick_by_direct_absorption_percent": 2.8}, "structure": {"cell": {"a": 21.501, "b": 21.819, "c": 12.91}, "sites": [["Ba", "8a", 0, 0, 0], ["Ba", "8a", 0, 0, 0.4995], ["Ba", "16b", 0.0005, 0.2479, 0.9996], ["Mn", "16b", 0.0735, 0.3745, 0.2865], ["Mn", "16b", 0.1118, 0.376, 0.7525], ["Sn", "16b", 0.0696, 0.1251, 0.2103], ["Sn", "16b", 0.1132, 0.1245, 0.7498], ["S", "16b", 0.0286, 0.1238, 0.8687], ["S", "16b", 0.0312, 0.3757, 0.6272], ["S", "16b", 0.0452, 0.3743, 0.1086], ["S", "16b", 0.0466, 0.1262, 0.3905], ["S", "16b", 0.1237, 0.041, 0.1298], ["S", "16b", 0.1239, 0.042, 0.6268], ["S", "16b", 0.1229, 0.2086, 0.6296], ["S", "16b", 0.1241, 0.2085, 0.1277]], "relaxed_in": "r²SCAN+rVV10", "starting_structure": "a measured one from the Crystallography Open Database"}, "ground_state": {"method": "r²SCAN+rVV10", "program": "dft", "energy_above_hull_meV_per_atom": 7, "magnetic_order": "antiferromagnetic"}, "notes_on_the_results": {"notes": ["Every transition is moved up by 0.94 eV, which makes the least direct gap 3.17 eV, as in HSE06. That is also its band gap.", "The transition across r²SCAN+rVV10's least direct gap, at Γ, is weak: its Kane energy 2|p|²/m is 0.21 eV, as a mean over polarisations (0.01 along a, 0.59 along b and 0.04 along c). Several states lie at each end, and the Kane energy is summed over those at one end. The first transition at that point whose mean Kane energy is 1 eV or more lies 0.13 eV higher.", "The polarisations' onsets lie close together: their spread, from where one reaches 1 per μm to where all do, is 0.08 eV.", "Up to 10 eV, the mean ε₂, smoothed by 0.1 eV, has peaks of 1.5 at 3.6 eV and 7.8 at 7.5 eV.", "Sunlight (AM1.5G) offers 1.1 mA/cm² above the band gap of 3.17 eV, of which a film 500 nm thick on a mirror, with no reflection at its front, absorbs 1.1. With only the radiative loss of a perfect absorber with that gap, a film's efficiency would be 2.8%."]}, "run_times": {"this_property": ["HSE06 single point with band energies (56 atoms, 4 k-points, bands at 2 k-points, spin-polarised): 2.2 min on 32 vCPUs (AMD EPYC).", "r²SCAN+rVV10 single point with independent-particle optics (56 atoms, 3×3×3 k-mesh, 601 bands, k·p interpolation between the k-points, spin-polarised): 9.6 min on 16 vCPUs (AMD EPYC).", "r²SCAN+rVV10 single point with independent-particle optics (56 atoms, 3×3×3 k-mesh, 1 k-point for the optics, 179 empty bands, spin-polarised): 9.7 min on 16 vCPUs (AMD EPYC).", "Together these used 6.3 vCPU-hours."]}}